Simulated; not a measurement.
{"formula": "Hf2NiPdCu2In2", "space_group": "P-4m2", "property": "plasma frequency and Fermi velocity", "method": {"name": "r²SCAN", "program": "The DFT code and BoltzTraP2 26.3.1", "known_error": "In our tests on 28 metals, its plasma frequencies missed the measured ones by 13% in the median and were mostly too high, most of all in the magnets Fe and FeSn, at 1.7 and 2.6 times the measured."}, "notes": ["BoltzTraP2 interpolated the bands from 165 irreducible k-points. The sums over the Fermi surface are at 300 K, without spin–orbit coupling. The plasma frequency is Drude's, unscreened. All electrons are taken to have one mean free path λ, which isn't calculated. Correlations that make electrons heavier are left out."], "structure": {"cell": {"a": 4.484, "c": 6.434}, "sites": [["Hf", "2g", 0, 0.5, 0.2398], ["Ni", "1a", 0, 0, 0], ["Pd", "1c", 0.5, 0.5, 0.5], ["Cu", "1b", 0.5, 0.5, 0], ["Cu", "1d", 0, 0, 0.5], ["In", "2g", 0, 0.5, 0.7566]], "relaxed_in": "r²SCAN", "starting_structure": "a calculated one from the Open Quantum Materials Database"}, "values": {"plasma_frequency_eV": 3.9, "rms_fermi_velocity_1e5_m_per_s": 5.13, "resistivity_times_mean_free_path_1e-16_ohm_m2": 17.2, "lowest_plasma_frequency_eV": 3.78, "highest_plasma_frequency_eV": 3.96, "resistivity_times_mean_free_path_along_best_axis_1e-16_ohm_m2": 16.7, "resistivity_times_mean_free_path_along_worst_axis_1e-16_ohm_m2": 18.2}, "ground_state": {"method": "r²SCAN", "program": "dft", "energy_above_hull_meV_per_atom": 18, "magnetic_order": "none"}, "notes_on_the_results": {"notes": ["The plasma frequency is 3.96 eV in the ab plane and 3.78 along c, with a root mean square of 3.90. On their own k-mesh, these sums have 0.36 states per eV and atom at the Fermi level.", "The resistivity times λ is 16.7 × 10⁻¹⁶ Ω m² in the ab plane and 18.2 along c, with a harmonic mean of 17.2."]}, "run_times": {"this_property": ["r²SCAN single point with band energies, 2 runs (8 atoms, 360 k-points): 17 s (bands at 72 k-points) and 29 s (bands at 165 k-points) on 4 vCPUs (AMD EPYC).", "r²SCAN single point with band energies (8 atoms, 360 k-points, bands at 320 k-points): 26 s on 16 vCPUs (Intel Xeon).", "BoltzTraP2, band interpolation and Boltzmann transport, 2 runs (8 atoms, 6 bands): 5 s (165 irreducible k-points) and 6 s (72 irreducible k-points) on 4 vCPUs (Intel Xeon).", "Together these used 11 vCPU-minutes."]}}